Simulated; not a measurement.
{"formula": "InGaN2", "space_group": "I-42d", "property": "phonon spectrum", "method": {"name": "harmonic phonons by finite displacements in r²SCAN", "program": "The DFT code for the forces and phonopy 4.13 for the interpolation, with our own scripts for the force constants and sums", "known_error": "In our tests of r²SCAN on insulators without moments, the highest optical frequency at Γ, without any longitudinal shift, was typically 1.3% from the measured one (91 crystals) and the entropy at 298 K 1.2% (62), with nine in ten within about 6 and 4%, but one soft polar mode was 30% too low."}, "notes": ["The force constants are from frozen waves at 10 distinct wavevectors, on a superlattice that is at least 13 Å across.", "The LO–TO splitting is from Born charges and ε∞ found by perturbation theory with r²SCAN.", "The optical frequencies at Γ are without the shift of the longitudinal modes.", "The sums over the modes are given whether or not the crystal survives to each temperature, and leave out anharmonicity and thermal expansion.", "An instability between the calculated wavevectors could be missed, as could a weak one to a uniform strain.", "The Debye temperature is that of a Debye spectrum with the same mean frequency, and can lie far from the usual one, which rests on the sound waves.", "The dispersion's lines are in the reciprocal axes of the conventional cell, and run from Γ up to the wave that doubles the primitive cell. A point with * is interpolated, which is least sure for the lowest branches, and can make a real mode imaginary. At ζ = 0 the longitudinal modes have their shift for that direction.", "Wavevectors q are in the reciprocal axes of the conventional cell."], "values": {"has_imaginary_modes": false, "highest_frequency_cm-1": 674, "optical_frequencies_at_gamma_cm-1": [142, 142, 158, 166, 206, 206, 257, 257, 295, 486, 498, 498, 532, 532, 572, 586, 600, 600, 614, 627, 649], "highest_longitudinal_frequency_at_gamma_cm-1": 670, "frequencies_at_zone_boundary_cm-1": {"q = (1/2, 1/2, 0)": [93, 93, 106, 106, 125, 125, 179, 179, 240, 240, 290, 290, 502, 502, 515, 515, 539, 539, 575, 575, 632, 632, 653, 653], "q = (1/2, 0, 1/2)": [96, 114, 123, 133, 142, 158, 191, 195, 208, 230, 255, 265, 498, 511, 528, 536, 561, 574, 576, 607, 622, 628, 649, 662], "q = (0, 0, 1)": [105, 105, 118, 118, 139, 139, 171, 171, 207, 207, 291, 291, 509, 509, 539, 539, 558, 558, 586, 586, 612, 612, 669, 669]}, "dispersion_cm-1": {"(ζ, 0, 0)": {"ζ = 0": [0, 0, 0, 142, 142, 158, 166, 206, 207, 257, 257, 295, 486, 498, 528, 532, 572, 586, 595, 600, 614, 627, 649, 658], "ζ = 1/4*": [60, 67, 100, 137, 140, 158, 166, 201, 204, 253, 253, 283, 496, 505, 521, 539, 560, 574, 600, 604, 619, 631, 646, 658], "ζ = 1/2": [96, 109, 112, 129, 162, 170, 179, 185, 204, 243, 252, 263, 496, 510, 528, 542, 559, 559, 592, 607, 622, 623, 651, 662], "ζ = 3/4*": [100, 108, 119, 136, 138, 157, 171, 173, 221, 222, 269, 279, 503, 520, 524, 544, 550, 572, 579, 593, 614, 619, 662, 665], "ζ = 1": [105, 105, 118, 118, 139, 139, 171, 171, 207, 207, 291, 291, 509, 509, 539, 539, 558, 558, 586, 586, 612, 612, 669, 669]}, "(ζ, ζ, 0)": {"ζ = 0": [0, 0, 0, 142, 142, 158, 166, 206, 207, 257, 257, 295, 486, 498, 528, 532, 572, 586, 595, 600, 614, 627, 649, 658], "ζ = 1/8*": [33, 51, 80, 136, 146, 157, 165, 201, 208, 254, 258, 289, 492, 500, 524, 534, 566, 577, 597, 603, 617, 629, 647, 660], "ζ = 1/4": [64, 92, 121, 130, 143, 157, 162, 183, 208, 252, 267, 280, 502, 505, 520, 532, 552, 561, 586, 605, 621, 633, 646, 661], "ζ = 3/8*": [87, 98, 116, 122, 128, 135, 159, 201, 211, 250, 282, 285, 503, 505, 525, 526, 535, 544, 569, 592, 627, 635, 649, 658], "ζ = 1/2": [93, 93, 106, 106, 125, 125, 179, 179, 240, 240, 290, 290, 502, 502, 515, 515, 539, 539, 575, 575, 632, 632, 653, 653]}, "(0, 0, ζ)": {"ζ = 0": [0, 0, 0, 142, 142, 158, 168, 206, 206, 257, 257, 295, 498, 498, 532, 532, 572, 586, 597, 600, 600, 614, 649, 670], "ζ = 1/4*": [37, 37, 50, 139, 139, 156, 167, 200, 200, 264, 264, 288, 501, 501, 532, 532, 570, 580, 598, 598, 602, 612, 652, 672], "ζ = 1/2": [69, 69, 97, 132, 132, 151, 166, 187, 187, 270, 277, 277, 506, 506, 533, 533, 566, 570, 594, 594, 608, 611, 657, 674], "ζ = 3/4*": [93, 93, 124, 124, 129, 144, 176, 176, 176, 242, 288, 288, 509, 509, 537, 537, 560, 561, 588, 588, 612, 612, 663, 674], "ζ = 1": [105, 105, 118, 118, 139, 139, 171, 171, 207, 207, 291, 291, 509, 509, 539, 539, 558, 558, 586, 586, 612, 612, 669, 669]}}, "density_of_states": {"bin_width_cm-1": 40, "percent_of_modes": [0, 2, 10, 13, 9, 4, 11, 1, 0, 0, 0, 0, 10, 12, 10, 10, 8]}, "mean_frequency_cm-1": 375, "mean_frequency_by_element_cm-1": {"In": 164, "Ga": 232, "N": 552}, "debye_temperature_of_the_mean_frequency_K": 719, "widest_gap_cm-1": 191, "branch_groups": [{"branches": 12, "range_cm-1": [0, 295], "kinetic_energy_percent": {"In": 48, "Ga": 46}}, {"branches": 10, "range_cm-1": [486, 635], "kinetic_energy_percent": {"N": 94}}, {"branches": 2, "range_cm-1": [646, 674], "kinetic_energy_percent": {"N": 95}}], "zero_point_energy_meV_per_atom": 69.7, "vibrational_free_energy_meV_per_atom": {"50 K": 70, "100 K": 68, "200 K": 59, "298 K": 42, "600 K": -43, "1000 K": -210}, "vibrational_entropy_J_per_K_mol_atoms": {"50 K": 1.3, "100 K": 5.0, "200 K": 12.6, "298 K": 19.2, "600 K": 34.0, "1000 K": 46.0}, "isochoric_heat_capacity_J_per_K_mol_atoms": {"50 K": 3.1, "100 K": 7.9, "200 K": 14.4, "298 K": 18.5, "600 K": 22.9, "1000 K": 24.2}, "isochoric_specific_heat_at_298_K_J_per_g_K": 0.348, "mean_on_site_force_constant_N_per_m": {"In": 248, "Ga": 276, "N": 262}, "rms_displacement_along_one_axis_at_298_K_Å": {"In": 0.068, "Ga": 0.063, "N": 0.069}, "rms_displacement_along_one_axis_at_0_K_Å": {"In": 0.034, "Ga": 0.036, "N": 0.05}, "rms_displacement_by_axis_at_298_K_Å": {"In": {"c": 0.07, "perpendicular to c": 0.066}, "Ga": {"c": 0.064, "perpendicular to c": 0.063}, "N": {"c": 0.071, "perpendicular to c": 0.069}}}, "structure": {"cell": {"a": 4.771, "c": 9.364}, "sites": [["In", "4a", 0, 0, 0], ["Ga", "4b", 0, 0, 0.5], ["N", "8d", 0.2863, 0.25, 0.125]], "relaxed_in": "r²SCAN", "starting_structure": "a calculated one from the Alexandria database"}, "ground_state": {"method": "r²SCAN", "program": "dft", "energy_above_hull_meV_per_atom": 33, "magnetic_order": "none"}, "notes_on_the_results": {"notes": ["The zone's boundary is listed only where a wave doubles the cell. The softest mode there has 84% of its kinetic energy on In. In moves furthest.", "The remaining notes are on the crystal's structure and ground state.", "At its size, the gap in r²SCAN is typically 20 to 40% too narrow, by our tests, and can be under half the real one."]}, "run_times": {"this_property": ["r²SCAN single point (8 atoms, 864 k-points): 19 s on 4 vCPUs (AMD EPYC).", "r²SCAN single point, 68 runs: from 15 s (8 atoms, 864 k-points) to 2.1 min (32 atoms, 216 k-points) on 16 vCPUs, summing to 54 min.", "r²SCAN DFPT permittivity and Born charges with their ground state (8 atoms, 400 k-points, further k-points of its own for the field's response): 96 s on 4 vCPUs (AMD EPYC 7R13).", "phonopy, phonon spectrum and thermal properties from given force constants (8 atoms): 3 s on 4 vCPUs (AMD EPYC).", "phonopy, phonon density of states from given force constants (8 atoms): 2 s on 4 vCPUs (AMD EPYC).", "phonopy, phonon dispersion from given force constants (8 atoms): 2 s on 4 vCPUs (AMD EPYC).", "Together these used 15 vCPU-hours."]}}